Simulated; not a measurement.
{"formula": "LiTi2O4", "space_group": "C2/m", "property": "effective masses", "method": {"name": "r²SCAN+U without spin–orbit coupling or phonons, as the bare bands' conductivity masses, averaged over each edge's carriers at 300 K", "program": "The DFT code and BoltzTraP2 26.3.1"}, "notes": ["A carrier's mass is the harmonic mean over directions.", "The distance to the next band is the least at one k-point, among the states within 0.1 eV of the edge.", "The masses are averaged over magnetic domains.", "The moments are held in their order, which a real crystal may have lost at 300 K. Another order, even of nearly the same energy, can halve or double a heavy mass.", "These masses can depend strongly on the U, and with the same U two codes differed by a quarter in one of our tests. Real carriers in such a crystal may hop as small polarons, which are left out.", "The remaining notes are on the crystal's structure and ground state.", "r²SCAN+U can choose the wrong magnetic order, or give one to a crystal that really has none.", "A U can give moments to a compound with one d electron that really has none, as it does the metal SrVO₃, and VO₂, whose ions really pair."], "caution": "Some of these results are doubtful; see the notes after them.", "structure": {"cell": {"a": 12.029, "b": 4.004, "c": 6.531, "beta": 106.14}, "sites": [["Li", "4i", 0.0609, 0, 0.3549], ["Ti", "4i", 0.2877, 0, 0.7138], ["Ti", "4i", 0.3912, 0, 0.2906], ["O", "4i", 0.1118, 0, 0.6736], ["O", "4i", 0.234, 0, 0.3528], ["O", "4i", 0.352, 0, 1.004], ["O", "4i", 0.4423, 0, 0.6419]], "relaxed_in": "r²SCAN+U (U = 1.4 eV on Ti)", "starting_structure": "a calculated one from the Materials Project"}, "values": {"electron_mass_mₑ": 4.4, "electron_masses_by_direction_mₑ": {"along b": 3.4, "at 7° from a": 3.8, "at 7° from the normal to the ab plane": 8.1}, "electron_density_of_states_mass_mₑ": 8.1, "effective_density_of_conduction_states_at_300_K_per_cm3": 5.7e+20, "distance_to_the_next_conduction_band_of_its_spin_eV": 0.01, "hole_mass_mₑ": 1.9, "hole_masses_by_direction_mₑ": {"at 2° from a": 0.73, "along b": 5.6, "at 2° from the normal to the ab plane": 18}, "hole_density_of_states_mass_mₑ": 5.2, "effective_density_of_valence_states_at_300_K_per_cm3": 3e+20, "distance_to_the_next_valence_band_of_its_spin_eV": 0.01}, "ground_state": {"method": "r²SCAN+U", "program": "dft", "energy_above_hull_meV_per_atom": 39, "magnetic_order": "antiferromagnetic"}, "notes_on_the_results": {"notes": ["The gap of these bands, 0.83 eV, is well under HSE06's, 1.46, but HSE06 can overstate the gaps of such compounds, so either may be the nearer.", "The magnetic cell is twice as large as the crystal's primitive cell. That folds the bands, so the next band can be the same one, brought from another wavevector.", "The remaining notes are on the crystal's structure and ground state.", "Another structure of this formula, one from the Materials Project in space group Imma, lies 39 meV per atom below the crystal."], "on_the_method": {"known_error": "We have no test on magnets or on bands as narrow as its electrons', whose masses depend strongly on the functional and the U, and whose real carriers often hop as small polarons."}}, "run_times": {"this_property": ["r²SCAN+U single point with band energies, 6 runs (28 atoms, 150 k-points, spin-polarised): from 24 s (bands at 2 k-points) to 81 s (bands at 320 k-points) on 16 vCPUs (AMD EPYC), summing to 5.5 min.", "BoltzTraP2, band interpolation and Boltzmann transport (28 atoms, 16 bands, 626 irreducible k-points): 14 s on 4 vCPUs (AMD EPYC).", "Together these used 89 vCPU-minutes."]}}